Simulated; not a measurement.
{"formula": "Li8TaNb7O24", "space_group": "R3", "property": "barrier to an ion's migration", "of": {"ion": "Li", "charge": 1, "mechanism": "vacancy", "path": "the easiest"}, "method": {"name": "r²SCAN in a supercell, on paths from nudged elastic bands in the learned potential PET-MAD", "program": "The DFT code, with UPET 0.3.1 and ASE 3.30 for the paths"}, "notes": ["The barrier is the least energy, above the lowest form of one isolated vacancy, at which the hops that were found join into an endless path. The energy to make the vacancy, its binding to other defects, and zero-point motion are left out.", "The supercell has 80 atoms and repeats every 10.3 Å, with the crystal's lattice held. The vacancy is made by removing Li⁺, against a uniform background charge, so no polaron goes with it.", "The potential's own values, the neighbours at the saddle and the size corrections come from structures that the learned potential PET-MAD relaxed and DFT didn't. The potential was trained on r²SCAN, and has no notion of charge.", "Each energy has its own size correction, for the strain between the defect and its periodic copies, which the potential finds in a cell of 320 atoms.", "The limiting hop is that of DFT's path, and needn't be the one that sets the potential's own barrier.", "An element's sites are numbered in the order in which the structure lists them.", "Fixed settings of the search for hops, unless a run says otherwise: BFGS relaxes the defect's forms to 0.015 eV/Å or for 150 steps, whichever comes first. A band starts with 5 to 9 images between its ends, and has springs of 1 eV/Å² and the improved tangent. FIRE moves it to 0.3 eV/Å or for 25 steps, and then, with its top image climbing and looser limits for the others, to 0.04 eV/Å or for 80 steps. A band that passes a resting place is split there. A top image that hasn't settled is then moved on its own, by BFGS. A hop is given up if its ends relax to other places, if over 0.12 eV/Å is left on its top image, or if an atom jumps over 2.2 Å between images. In a larger cell BFGS relaxes each form and saddle to 0.01 eV/Å or for 110 steps, with a saddle kept from moving along its band. Any band still running 120 minutes into the search is stopped, and so is any relaxation at 180 minutes.", "Fixed settings of DFT's correction of a hop: it takes up to 10 quasi-Newton steps, which start from the potential's force constants and move no atom over 0.2 Å. They end once the next is predicted to change the energy by under 0.02 eV, or 0.06 after the last that is allowed, and that change is added. A saddle whose first forces reach 0.15 eV/Å (rms) is also tested by a step off it, if any step is left.", "The values leave out spin–orbit coupling.", "The remaining notes are on the crystal's structure and ground state.", "In a wide-gap oxide of Ti, V, Nb, Ta, Mo or W, the gap in r²SCAN is typically 0 to 15% below the measured edge of absorption, by our tests."], "structure": {"cell": {"a": 10.274, "c": 13.874}, "sites": [["Li", "3a", 0, 0, 0], ["Li", "3a", 0, 0, 0.4978], ["Li", "9b", 0.0001, 0.4999, 0.4984], ["Li", "9b", 0.1666, 0.8326, 0.3323], ["Ta", "3a", 0, 0, 0.7836], ["Nb", "3a", 0, 0, 0.2802], ["Nb", "9b", 0.0021, 0.5017, 0.281], ["Nb", "9b", 0.1666, 0.8334, 0.1135], ["O", "9b", 0.0222, 0.1717, 0.2171], ["O", "9b", 0.022, 0.3508, 0.7168], ["O", "9b", 0.0225, 0.6721, 0.2174], ["O", "9b", 0.0237, 0.8515, 0.7173], ["O", "9b", 0.1494, 0.4777, 0.217], ["O", "9b", 0.1497, 0.6719, 0.7173], ["O", "9b", 0.1616, 0.0185, 0.8834], ["O", "9b", 0.1615, 0.1445, 0.3839]], "relaxed_in": "r²SCAN", "starting_structure": "an ordered model of a disordered alloy, made by putting other elements into a structure from the Materials Project or the Crystallography Open Database and relaxing it with the learned potential PET-OMat"}, "values": {"barrier_eV": 1.29, "path_crosses_the_crystal": "in all three directions", "hops_calculated_in_DFT": [{"between": "Li3 and Li1", "length_Å": 3.77, "direction": "along ⟨−1 1 1⟩", "saddle_above_the_lowest_form_eV": 1.27}, {"between": "Li3 and Li4", "length_Å": 3.75, "direction": "along ⟨−1 1 1⟩", "saddle_above_the_lowest_form_eV": 1.28}, {"between": "Li3 and Li4", "length_Å": 3.76, "direction": "along ⟨−1 1 1⟩", "saddle_above_the_lowest_form_eV": 1.29}, {"between": "Li3 and Li4", "length_Å": 3.77, "direction": "along ⟨−1 1 1⟩", "saddle_above_the_lowest_form_eV": 1.29}, {"between": "Li2 and Li4", "length_Å": 3.77, "direction": "along ⟨−1 1 1⟩", "saddle_above_the_lowest_form_eV": 1.3}, {"between": "Li3 and Li1", "length_Å": 3.75, "direction": "along ⟨−1 1 1⟩", "saddle_above_the_lowest_form_eV": 1.3}, {"between": "Li3 and Li4", "length_Å": 3.77, "direction": "along ⟨−1 1 1⟩", "saddle_above_the_lowest_form_eV": 1.32}], "energy_above_the_lowest_form_eV": {"Li2": 0.0, "Li3": 0.0, "Li1": 0.01, "Li4": 0.01}, "neighbours_of_the_moving_ion": {"at_the_limiting_saddle": "2 O at 1.74 to 1.80 Å, 3 more O at 2.07 to 2.57 Å and 4 Nb at 2.59 to 2.87 Å", "nearest_other_atom_there": "O at 2.91 Å", "nearest_O_there_had_they_not_moved": "1.43 to 1.62 Å", "nearest_O_when_it_is_on_its_lattice_site": "6 at 2.05 to 2.25 Å"}, "size_correction_in_the_barrier_eV": -0.05, "by_the_learned_potential_alone": {"barrier_eV": 1.22, "energies_along_the_limiting_hop_without_size_correction_eV": [0.01, 0.22, 0.67, 1.08, 1.28, 0.93, 0.43, 0.18, 0.02], "limiting_hop_bows_by_Å": 0.7}}, "ground_state": {"method": "r²SCAN", "program": "dft", "energy_above_hull_meV_per_atom": 0, "magnetic_order": "none"}, "notes_on_the_results": {"notes": ["As the potential relaxes it, without DFT, the vacancy is lowest at Li1. It is as low at Li2, as low at Li3 and 0.01 eV higher at Li4.", "For the lowest vacancy, the limiting saddle, the other forms and the other saddles, DFT's energy is that of a structure which the potential relaxed and DFT didn't, since DFT's forces on it were already small.", "On the potential's vacancy and saddle, r²SCAN found forces of 0.06 eV/Å (rms), so small that the energy to be gained by relaxing was only estimated.", "In the supercell the potential has 1.27 eV for the saddle that limits its own easiest path, and on the same structures, with no atom moved, a second potential, PET-OMat, has 1.37 eV.", "The search follows a limited number of forms and hops, and can miss a lower path. Of 16 candidate hops, all were followed to a saddle."]}, "run_times": {"this_property": ["The learned potential PET-MAD, relaxations and nudged elastic bands for a vacancy's hops (79 atoms, at least 16 paths, minima and saddles relaxed again with 319 atoms): 27 min on 16 vCPUs (AMD EPYC).", "The learned potential PET-MAD, finite-difference Hessian to precondition DFT's steps, 11 runs (79 atoms): 72 s to 1.7 min each on 4 vCPUs (AMD EPYC), summing to 17 min.", "r²SCAN single point, 11 runs (79 atoms, 1 k-point, charged cell): 12 to 22 s each on 4 vCPUs, summing to 3.3 min.", "Together these used 8.6 vCPU-hours."]}}